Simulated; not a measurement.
{"formula": "In2SbAs", "space_group": "I-42d", "property": "refractive index and optical absorption", "method": {"name": "r²SCAN+rVV10 by independent particles, moved to HSE06's gap, without excitons, local fields, phonons or spin–orbit coupling", "program": "dft"}, "caution": "Some of these results are doubtful; see the notes after them.", "structure": {"cell": {"a": 6.307, "c": 12.569}, "sites": [["In", "8d", 0.2728, 0.25, 0.125], ["Sb", "4a", 0, 0, 0], ["As", "4b", 0, 0, 0.5]], "relaxed_in": "r²SCAN+rVV10", "starting_structure": "a calculated one from the Alexandria database"}, "values": {"refractive_index_at_589_nm": null, "onset_of_direct_absorption_at_1_per_μm_eV": null}, "ground_state": {"method": "r²SCAN+rVV10", "program": "dft", "energy_above_hull_meV_per_atom": 9, "magnetic_order": "none"}, "notes_on_the_results": {"notes": ["The unshifted direct gap is under 0.15 eV. The dipoles grow as one over that gap, and a shift doesn't shrink them, so the absorption near the edge can be far too high. So none of the figures in these notes is given as a value.", "Optical spectrum by independent particles, in the DFT code with r²SCAN+rVV10, without excitons, local fields, phonons or spin–orbit coupling. Every transition is moved up by 0.26 eV, which makes the least direct gap 0.32 eV, as in HSE06. That is also its band gap.", "The transition across r²SCAN+rVV10's least direct gap, at Γ, is allowed: its Kane energy 2|p|²/m is 5.12 eV, as a mean over polarisations (0.00 across c and 15 along c). Another strong one lies only 0.04 eV higher, and isn't counted.", "Averaged over polarisations, absorption reaches 1 per μm (10⁴ cm⁻¹) at 0.44 eV, which is 0.11 eV above the band gap of 0.32 eV, and 10 per μm at 1.86 eV. At 589 nm (2.10 eV) it is 24 per μm.", "The polarisations' onsets lie close together: their spread, from where one reaches 1 per μm to where all do, is 0.08 eV.", "Up to 7 eV, the mean ε₂ has peaks of 14 at 2.3 eV and 24 at 4.2 eV.", "With the ions held, the mean permittivity is 13.77 in the static limit, for a long-wave index of 3.71 and a birefringence of 0.047. At 589 nm the mean refractive index is 4.70 (4.65 across c and 4.82 along c), with a birefringence of 0.166. That photon's energy lies above the direct gap, so the index there is the real part of a complex one, and can change fast with the wavelength. The mean index doesn't rise from 656 nm to 486, where it is 4.25 and 3.55, so it has no Abbe number.", "Sunlight (AM1.5G) offers 68.6 mA/cm² above the band gap of 0.32 eV, of which a film 500 nm thick on a mirror, with no reflection at its front, absorbs 64.6. With only the radiative loss of a perfect absorber with that gap, the film's efficiency would be 5.7%.", "The shift exceeds the gap that it corrects, so the strength of the absorption near the edge is uncertain.", "The remaining notes are on the crystal's structure and ground state.", "In r²SCAN+rVV10, a gap as narrow as this crystal's is often half the real one, or less."], "on_the_method": {"known_error": "Our tests don't cover a spectrum that fails its checks."}}, "run_times": {"this_property": ["HSE06 single point (8 atoms, 75 k-points): 19 s on 16 vCPUs (AMD EPYC).", "HSE06 single point with band energies, 2 runs (8 atoms, 75 k-points, bands at 3 k-points): 27 to 43 s each on 16 vCPUs (AMD EPYC).", "r²SCAN+rVV10 single point with independent-particle optics, 2 runs (8 atoms, 245 k-points): 50 s (1 k-point for the optics, 12 empty bands) and 9.9 min (44 empty bands) on 4 vCPUs (AMD EPYC).", "Together these used 67 vCPU-minutes."]}}